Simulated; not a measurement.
{"material": "amorphous B₀.₈Ba₀.₂O₁.₄ on monolayer WSe₂", "family": "amorphous insulators on monolayer channels", "design": {"channel": "WSe2", "host": "B", "guest": "Ba", "share": 0.2, "nitrogen": 0}, "what": "one periodic stack of amorphous B₀.₈Ba₀.₂O₁.₄ and monolayer WSe₂, with two interfaces", "formula": "Ba12W12B48H8O88Se24", "method": "A stack is periodic, with one perfect trigonal prismatic sheet of 12 formula units between the two faces of a film of the insulator. The film was melted and quenched alone by the learned potential PET-MAD, with every mass set to 25 u, and four hydrogens on each face, which extra anions balance (two H₂O in an oxide). Restraints kept it within 21 Å, the anions apart, and each hydrogen on an anion near its face. That potential, with D3's dispersion, laid the sheet on the film and set the stack's height. Then r²SCAN+rVV10 relaxed its atoms for up to about eight steps at Γ, and r²SCAN at one other k-point lined up the sheet and the film's middle by the potentials at their atoms. The insulator's edges are medians over 6 cells of the glass alone, which PET-MAD quenched and r²SCAN relaxed. They are from PBE0 with 1/ε∞ of exact exchange, in one snapshot of PET-MAD's zero-point and 300 K vibrations. The sheet is cut from the 2H crystal, as r²SCAN+rVV10 relaxes that. Its edges are the free sheet's in HSE06, each moved as spin–orbit coupling moves r²SCAN's. The code is our DFT code, but for the crystal, the spin–orbit shifts and the glass's ε∞, which are VASP's.", "check_against_measurements": {"summary": "This method failed its check, against 20 barriers for holes by photoemission on MoS₂ and WS₂ of one or more layers. A change of insulator was 1.31 eV off (root mean square), where 0.5 was allowed and predicting no change gives 1.28. The values were 1.0 eV off, and the worst, one each of TiO₂ and ZnO, 2.5 eV. Three changes of channel on silica were 0.95 eV off, against 0.57. Six conduction edges by internal photoemission were from 0.4 eV too low to 1.4 eV too high. These figures are from before hydrogen was tethered to the anions in the melt. The channel's gap, which the barrier for electrons subtracts, is unchecked, as are the density, the permittivity and the bonds.", "properties": {}}, "caveats": ["The barriers rest on the dipoles of the film's faces, which the potential and the assumed amount of hydrogen set, and the standard errors leave that out. The potential feels no long-range field, and nothing keeps a film unpolarised. So a stack's barriers are for the film's middle, between faces whose own can differ by 2 eV. An insulator that is grown on a sheet may meet it quite differently, and its screening of the sheet's gap isn't included.", "A stack has a gap if r²SCAN gives it over 0.3 eV at its one k-point. The others are averaged in, and the mean is unsound if they are the majority.", "By our own rule, a cell is partly crystallised if its cations' strongest Bragg peak is over half a perfect crystal's. Glassy ones have 0.15 to 0.4 of it, and some lie between.", "The hybrid's gaps of these glasses can miss those of real films by about 2 eV either way. Silica's is 9.9 eV against a measured 8.9 (Afanas'ev and Stesmans, 2000).", "The quick quench leaves defects in some films, such as molecules of water, or silicon with under four anions."], "this_stack": {"electron_barrier_ev": 3.082, "hole_barrier_ev": 3.543, "r2scan_gap_at_one_k_point_ev": 2.282}, "mean_of_all_stacks": {"electron_barrier_ev": 2.662, "hole_barrier_ev": 3.962, "percent_with_a_gap": 100.0}, "partly_crystallised": false, "strongest_bragg_peak_of_the_cations": 0.146, "closest_pair_across_without_hydrogen": {"atoms": "Se–B", "angstrom": 3.03}, "hydrogens_on_no_anion": 0, "oxygens_with_two_or_more_hydrogens": 2, "quench_ps": 15.6, "structure_from_learned_potential": {"lattice_angstrom": [[11.424, 0.0, 0.0], [-5.712, 9.894, 0.0], [0.0, 0.0, 27.807]], "sites_fractional": [["W", 0.1689, 0.6648, 0.0626], ["Se", 0.8366, 0.3312, 0.0025], ["Se", 0.8343, 0.3309, 0.1224], ["W", 0.3349, 0.9972, 0.0619], ["Se", 0.0021, 0.6633, 0.0025], ["Se", 0.0018, 0.6641, 0.1222], ["W", 0.168, 0.1629, 0.0618], ["Se", 0.8358, 0.8311, 0.0023], ["Se", 0.8341, 0.8291, 0.121], ["W", 0.3361, 0.4978, 0.0615], ["Se", 0.0013, 0.1645, 0.0029], ["Se", 0.0024, 0.1636, 0.1225], ["W", 0.5021, 0.8304, 0.0619], ["Se", 0.1675, 0.4972, 0.0035], ["Se", 0.1703, 0.4982, 0.1221], ["W", 0.503, 0.3311, 0.0611], ["Se", 0.1684, 0.9969, 0.002], ["Se", 0.1689, 0.9971, 0.1218], ["W", 0.6673, 0.6621, 0.0615], ["Se", 0.3344, 0.33, 0.0015], ["Se", 0.3363, 0.331, 0.1201], ["W", 0.8351, 0.9981, 0.0622], ["Se", 0.502, 0.6643, 0.0014], ["Se", 0.5017, 0.6633, 0.1211], ["W", 0.6688, 0.1648, 0.0619], ["Se", 0.3348, 0.83, 0.0023], ["Se", 0.3367, 0.8316, 0.1221], ["W", 0.8347, 0.4973, 0.0622], ["Se", 0.5019, 0.1633, 0.0019], ["Se", 0.5015, 0.1646, 0.1215], ["W", 0.003, 0.8305, 0.062], ["Se", 0.6698, 0.4972, 0.0013], ["Se", 0.6672, 0.4965, 0.1217], ["W", 0.0016, 0.3305, 0.063], ["Se", 0.6688, 0.9977, 0.0021], ["Se", 0.6677, 0.9976, 0.1217], ["O", 0.0996, 0.2702, 0.5995], ["Ba", 0.9327, 0.4267, 0.7064], ["O", 0.4795, 0.0219, 0.8925], ["O", 0.8441, 0.9662, 0.7857], ["B", 0.2307, 0.2918, 0.6007], ["O", 0.1776, 0.7668, 0.5112], ["O", 0.131, 0.4339, 0.4908], ["O", 0.54, 0.852, 0.8709], ["O", 0.9535, 0.6055, 0.4109], ["B", 0.5629, 0.153, 0.3184], ["B", 0.0173, 0.7718, 0.7016], ["O", 0.696, 0.2652, 0.8853], ["B", 0.4988, 0.5362, 0.2404], ["O", 0.8969, 0.1756, 0.4209], ["B", 0.0307, 0.4443, 0.505], ["B", 0.3152, 0.0684, 0.3377], ["B", 0.3034, 0.3135, 0.2271], ["O", 0.1096, 0.5554, 0.7928], ["B", 0.9981, 0.5156, 0.818], ["Ba", 0.3609, 0.8969, 0.446], ["O", 0.4508, 0.1499, 0.6764], ["O", 0.9614, 0.2595, 0.3415], ["B", 0.5519, 0.7663, 0.3481], ["B", 0.8796, 0.6587, 0.4315], ["O", 0.1281, 0.4481, 0.6524], ["O", 0.6374, 0.872, 0.3193], ["O", 0.084, 0.346, 0.9024], ["O", 0.0292, 0.1192, 0.2936], ["O", 0.5339, 0.0687, 0.6091], ["O", 0.9289, 0.4455, 0.5206], ["O", 0.6215, 0.4876, 0.625], ["O", 0.4392, 0.3997, 0.2343], ["O", 0.574, 0.8306, 0.2164], ["O", 0.1713, 0.7956, 0.595], ["O", 0.8527, 0.5431, 0.6377], ["B", 0.4625, 0.9476, 0.5822], ["O", 0.9275, 0.3891, 0.4009], ["O", 0.659, 0.6594, 0.681], ["O", 0.9675, 0.4341, 0.8597], ["B", 0.7408, 0.4049, 0.3127], ["O", 0.5624, 0.0205, 0.69], ["O", 0.9362, 0.2186, 0.7761], ["O", 0.8467, 0.4924, 0.3421], ["O", 0.4182, 0.6866, 0.3382], ["B", 0.4017, 0.3175, 0.7481], ["O", 0.5901, 0.4893, 0.5142], ["O", 0.2938, 0.3022, 0.5592], ["O", 0.2102, 0.3536, 0.2214], ["B", 0.0656, 0.8217, 0.8534], ["O", 0.9124, 0.2489, 0.6443], ["O", 0.9407, 0.6711, 0.735], ["O", 0.2618, 0.1782, 0.2222], ["B", 0.2223, 0.2224, 0.6837], ["O", 0.182, 0.5857, 0.8943], ["O", 0.2409, 0.1389, 0.832], ["O", 0.4232, 0.5983, 0.2388], ["B", 0.9499, 0.6717, 0.7834], ["B", 0.3311, 0.2203, 0.4555], ["B", 0.0771, 0.4562, 0.8858], ["Ba", 0.4057, 0.5735, 0.5308], ["B", 0.9203, 0.2701, 0.3855], ["B", 0.0442, 0.3248, 0.6337], ["O", 0.1728, 0.9783, 0.6395], ["O", 0.0955, 0.1091, 0.6805], ["O", 0.2489, 0.3469, 0.8508], ["B", 0.7231, 0.4678, 0.6457], ["O", 0.3914, 0.1609, 0.471], ["O", 0.6106, 0.9845, 0.4689], ["B", 0.4653, 0.7392, 0.2383], ["O", 0.4577, 0.581, 0.7279], ["Ba", 0.3411, 0.6769, 0.6619], ["O", 0.6881, 0.9444, 0.7275], ["O", 0.7885, 0.0616, 0.5334], ["O", 0.6282, 0.6735, 0.4644], ["B", 0.8922, 0.0546, 0.4065], ["B", 0.7, 0.0226, 0.5006], ["O", 0.7981, 0.0847, 0.2926], ["B", 0.5466, 0.6909, 0.4309], ["B", 0.5538, 0.9289, 0.7237], ["O", 0.9502, 0.8754, 0.5054], ["B", 0.59, 0.6548, 0.7222], ["O", 0.6754, 0.7434, 0.7603], ["O", 0.2932, 0.9751, 0.3705], ["O", 0.1141, 0.7632, 0.6774], ["O", 0.3407, 0.9132, 0.6555], ["B", 0.1609, 0.1699, 0.3153], ["B", 0.5873, 0.5843, 0.6399], ["O", 0.2909, 0.2974, 0.6449], ["O", 0.8977, 0.9819, 0.4444], ["B", 0.237, 0.8349, 0.5509], ["B", 0.089, 0.9876, 0.6712], ["B", 0.9249, 0.1246, 0.3214], ["B", 0.6704, 0.0043, 0.3101], ["B", 0.1943, 0.7083, 0.88], ["B", 0.1386, 0.0712, 0.8648], ["O", 0.9239, 0.7919, 0.4241], ["O", 0.8916, 0.0244, 0.3605], ["O", 0.3718, 0.7625, 0.2638], ["O", 0.0874, 0.7294, 0.8787], ["B", 0.4504, 0.8989, 0.8774], ["B", 0.3248, 0.7054, 0.3089], ["B", 0.1386, 0.2777, 0.881], ["O", 0.5012, 0.6075, 0.6163], ["O", 0.011, 0.7924, 0.8086], ["O", 0.2754, 0.2564, 0.729], ["Ba", 0.0668, 0.7893, 0.3268], ["O", 0.407, 0.3478, 0.7969], ["O", 0.4442, 0.1534, 0.3178], ["O", 0.2641, 0.2769, 0.4445], ["B", 0.7309, 0.8775, 0.7568], ["O", 0.8597, 0.6987, 0.2698], ["B", 0.2985, 0.2761, 0.8257], ["B", 0.2042, 0.8686, 0.6417], ["O", 0.0875, 0.1419, 0.8891], ["B", 0.8909, 0.0962, 0.779], ["O", 0.5174, 0.3438, 0.7258], ["O", 0.6719, 0.3438, 0.6708], ["Ba", 0.809, 0.8903, 0.2417], ["O", 0.4498, 0.832, 0.7465], ["O", 0.319, 0.806, 0.8653], ["O", 0.2025, 0.0721, 0.3186], ["O", 0.993, 0.8774, 0.6967], ["Ba", 0.4962, 0.26, 0.5616], ["B", 0.921, 0.8784, 0.4601], ["O", 0.6353, 0.6131, 0.2483], ["O", 0.4861, 0.8451, 0.585], ["O", 0.2051, 0.6647, 0.3277], ["O", 0.3682, 0.9503, 0.5498], ["O", 0.6844, 0.271, 0.3216], ["O", 0.2347, 0.2942, 0.331], ["B", 0.6586, 0.5753, 0.4796], ["B", 0.7388, 0.5905, 0.2658], ["O", 0.7723, 0.575, 0.4596], ["B", 0.4662, 0.0371, 0.6593], ["O", 0.6992, 0.4571, 0.2774], ["O", 0.2348, 0.9011, 0.2462], ["Ba", 0.7405, 0.0108, 0.6274], ["O", 0.4221, 0.6637, 0.4416], ["O", 0.57, 0.0354, 0.3177], ["Ba", 0.3692, 0.6279, 0.803], ["Ba", 0.2301, 0.4605, 0.3853], ["O", 0.6082, 0.7381, 0.3863], ["Ba", 0.9283, 0.6584, 0.5533], ["B", 0.9043, 0.4875, 0.3845], ["O", 0.0916, 0.9393, 0.8755], ["B", 0.5431, 0.2746, 0.6904], ["Ba", 0.0507, 0.1636, 0.5109], ["O", 0.8989, 0.5487, 0.8065], ["H", 0.3012, 0.8712, 0.2465], ["H", 0.2829, 0.9982, 0.2422], ["H", 0.1645, 0.1285, 0.2222], ["H", 0.2507, 0.4489, 0.229], ["H", 0.792, 0.3145, 0.8775], ["H", 0.6312, 0.9136, 0.881], ["H", 0.5721, 0.0993, 0.8921], ["H", 0.6579, 0.3062, 0.8652]]}, "structure_after_r2scan": {"lattice_angstrom": [[11.424, 0.0, 0.0], [-5.712, 9.894, 0.0], [0.0, 0.0, 27.807]], "sites_fractional": [["W", 0.1986, 0.6533, 0.0636], ["Se", 0.8666, 0.3201, 0.0035], ["Se", 0.865, 0.3199, 0.1239], ["W", 0.3656, 0.9866, 0.0629], ["Se", 0.0321, 0.6525, 0.0032], ["Se", 0.0322, 0.6533, 0.1236], ["W", 0.1979, 0.1519, 0.0629], ["Se", 0.8657, 0.8199, 0.003], ["Se", 0.865, 0.8186, 0.1229], ["W", 0.3658, 0.4871, 0.0629], ["Se", 0.0309, 0.1532, 0.0037], ["Se", 0.0319, 0.1515, 0.1237], ["W", 0.5318, 0.819, 0.0633], ["Se", 0.1977, 0.4859, 0.0043], ["Se", 0.1998, 0.4872, 0.1238], ["W", 0.5324, 0.3195, 0.0627], ["Se", 0.1988, 0.986, 0.0026], ["Se", 0.1988, 0.9856, 0.1228], ["W", 0.6982, 0.6521, 0.0627], ["Se", 0.3646, 0.3193, 0.0026], ["Se", 0.3655, 0.3202, 0.1218], ["W", 0.8653, 0.9863, 0.0632], ["Se", 0.5321, 0.6532, 0.0027], ["Se", 0.5326, 0.6526, 0.1229], ["W", 0.6989, 0.1536, 0.0635], ["Se", 0.3651, 0.8191, 0.0031], ["Se", 0.3658, 0.8204, 0.1233], ["W", 0.8657, 0.4866, 0.0635], ["Se", 0.5328, 0.153, 0.0031], ["Se", 0.5316, 0.1533, 0.1233], ["W", 0.0326, 0.8193, 0.0629], ["Se", 0.6995, 0.486, 0.0028], ["Se", 0.6979, 0.4858, 0.1232], ["W", 0.0319, 0.3193, 0.0641], ["Se", 0.6986, 0.9867, 0.0034], ["Se", 0.698, 0.986, 0.1232], ["O", 0.0924, 0.2611, 0.5999], ["Ba", 0.9266, 0.4235, 0.704], ["O", 0.4476, 0.0302, 0.8853], ["O", 0.8565, 0.9712, 0.7773], ["B", 0.2261, 0.2897, 0.6011], ["O", 0.1572, 0.7846, 0.5067], ["O", 0.1313, 0.4526, 0.496], ["O", 0.5693, 0.9334, 0.848], ["O", 0.9591, 0.6282, 0.4109], ["B", 0.5224, 0.1626, 0.3257], ["B", 0.0176, 0.7691, 0.7004], ["O", 0.719, 0.2051, 0.8701], ["B", 0.473, 0.5243, 0.2431], ["O", 0.9063, 0.1996, 0.4245], ["B", 0.0296, 0.4618, 0.5096], ["B", 0.2734, 0.0792, 0.3397], ["B", 0.3061, 0.2865, 0.2285], ["O", 0.1288, 0.5607, 0.7933], ["B", 0.0159, 0.5182, 0.8181], ["Ba", 0.3528, 0.919, 0.4431], ["O", 0.4467, 0.1439, 0.6744], ["O", 0.9005, 0.2577, 0.3421], ["B", 0.5174, 0.7525, 0.3461], ["B", 0.8816, 0.6763, 0.4321], ["O", 0.1193, 0.4435, 0.65], ["O", 0.5822, 0.8713, 0.322], ["O", 0.0933, 0.3417, 0.903], ["O", 0.9746, 0.1127, 0.3], ["O", 0.5262, 0.0654, 0.6048], ["O", 0.9266, 0.4617, 0.5245], ["O", 0.6173, 0.4925, 0.6259], ["O", 0.4342, 0.3912, 0.2368], ["O", 0.5303, 0.8084, 0.2179], ["O", 0.1637, 0.7948, 0.5919], ["O", 0.8491, 0.5493, 0.6397], ["B", 0.4527, 0.9465, 0.5765], ["O", 0.9299, 0.4094, 0.4059], ["O", 0.6668, 0.673, 0.6795], ["O", 0.9826, 0.4334, 0.8588], ["B", 0.7134, 0.4101, 0.3227], ["O", 0.5606, 0.0162, 0.6843], ["O", 0.9491, 0.2234, 0.767], ["O", 0.8289, 0.4956, 0.3485], ["O", 0.3883, 0.6572, 0.3343], ["B", 0.4117, 0.323, 0.7471], ["O", 0.6028, 0.5067, 0.5171], ["O", 0.2918, 0.3047, 0.5598], ["O", 0.1936, 0.2993, 0.2261], ["B", 0.0923, 0.8273, 0.8527], ["O", 0.9027, 0.2439, 0.6418], ["O", 0.9472, 0.6712, 0.7353], ["O", 0.2914, 0.161, 0.2213], ["B", 0.2256, 0.2238, 0.6848], ["O", 0.1929, 0.5813, 0.8966], ["O", 0.2616, 0.1472, 0.8316], ["O", 0.3853, 0.5705, 0.2351], ["B", 0.9681, 0.6745, 0.7833], ["B", 0.3553, 0.2736, 0.4599], ["B", 0.089, 0.4536, 0.8865], ["Ba", 0.4092, 0.5801, 0.5285], ["B", 0.9045, 0.2837, 0.3887], ["B", 0.0353, 0.3184, 0.6321], ["O", 0.1693, 0.977, 0.638], ["O", 0.1003, 0.1083, 0.6835], ["O", 0.2599, 0.3506, 0.8503], ["B", 0.7189, 0.4701, 0.6446], ["O", 0.393, 0.1902, 0.4705], ["O", 0.609, 0.0485, 0.4702], ["B", 0.4212, 0.7097, 0.237], ["O", 0.4636, 0.5692, 0.726], ["Ba", 0.3324, 0.6721, 0.6587], ["O", 0.6923, 0.9496, 0.7229], ["O", 0.7926, 0.0993, 0.5306], ["O", 0.6124, 0.6663, 0.4601], ["B", 0.8732, 0.0683, 0.4094], ["B", 0.7014, 0.0736, 0.4996], ["O", 0.7447, 0.0797, 0.2938], ["B", 0.5367, 0.6971, 0.4281], ["B", 0.5552, 0.9247, 0.7174], ["O", 0.9209, 0.8798, 0.5084], ["B", 0.5936, 0.6569, 0.7208], ["O", 0.6722, 0.7485, 0.7592], ["O", 0.25, 0.9879, 0.3736], ["O", 0.1123, 0.7598, 0.6748], ["O", 0.3363, 0.9093, 0.652], ["B", 0.0988, 0.1557, 0.3252], ["B", 0.5921, 0.5961, 0.639], ["O", 0.2881, 0.2992, 0.6453], ["O", 0.8921, 0.9971, 0.445], ["B", 0.2232, 0.8413, 0.547], ["B", 0.0892, 0.9865, 0.6714], ["B", 0.8675, 0.1224, 0.3248], ["B", 0.6185, 0.0033, 0.3132], ["B", 0.2163, 0.7072, 0.8819], ["B", 0.1599, 0.0761, 0.8645], ["O", 0.9203, 0.8086, 0.4262], ["O", 0.8266, 0.0245, 0.3655], ["O", 0.3235, 0.7261, 0.2629], ["O", 0.1179, 0.7396, 0.8787], ["B", 0.4539, 0.9228, 0.8677], ["B", 0.2903, 0.6808, 0.3097], ["B", 0.1518, 0.2779, 0.8815], ["O", 0.511, 0.6253, 0.6147], ["O", 0.0375, 0.7953, 0.8077], ["O", 0.284, 0.2609, 0.7292], ["Ba", 0.049, 0.7906, 0.3254], ["O", 0.4205, 0.3568, 0.7957], ["O", 0.4063, 0.1678, 0.3233], ["O", 0.3104, 0.3539, 0.4544], ["B", 0.735, 0.8828, 0.7524], ["O", 0.8296, 0.7065, 0.2767], ["B", 0.3134, 0.2832, 0.8252], ["B", 0.199, 0.8656, 0.6388], ["O", 0.1057, 0.1431, 0.8892], ["B", 0.9045, 0.101, 0.7702], ["O", 0.5235, 0.3395, 0.7241], ["O", 0.665, 0.3373, 0.6636], ["Ba", 0.7688, 0.8906, 0.2434], ["O", 0.4515, 0.821, 0.7379], ["O", 0.3477, 0.7922, 0.8686], ["O", 0.1635, 0.0788, 0.3159], ["O", 0.9923, 0.8744, 0.6961], ["Ba", 0.4958, 0.2645, 0.5615], ["B", 0.9062, 0.889, 0.4618], ["O", 0.6022, 0.6138, 0.258], ["O", 0.4757, 0.8435, 0.5777], ["O", 0.1814, 0.6559, 0.3341], ["O", 0.3572, 0.9531, 0.5459], ["O", 0.6449, 0.2769, 0.3341], ["O", 0.1491, 0.2551, 0.3568], ["B", 0.6579, 0.5828, 0.4785], ["B", 0.7094, 0.5962, 0.2749], ["O", 0.7723, 0.5862, 0.4579], ["B", 0.4619, 0.0326, 0.6551], ["O", 0.6722, 0.4645, 0.2881], ["O", 0.2315, 0.9029, 0.2525], ["Ba", 0.7323, 0.0066, 0.6198], ["O", 0.4252, 0.6975, 0.4425], ["O", 0.5233, 0.0412, 0.3226], ["Ba", 0.3849, 0.6293, 0.8014], ["Ba", 0.2109, 0.4741, 0.395], ["O", 0.5848, 0.7253, 0.3812], ["Ba", 0.9136, 0.6692, 0.5542], ["B", 0.9015, 0.5032, 0.3882], ["O", 0.1146, 0.9443, 0.8737], ["B", 0.5409, 0.2695, 0.6867], ["Ba", 0.0545, 0.182, 0.5081], ["O", 0.9172, 0.5514, 0.8064], ["H", 0.2801, 0.853, 0.2493], ["H", 0.2968, 0.998, 0.2482], ["H", 0.1961, 0.0963, 0.2188], ["H", 0.2169, 0.3931, 0.2291], ["H", 0.8124, 0.2767, 0.8698], ["H", 0.6396, 0.0263, 0.8534], ["H", 0.539, 0.1058, 0.8898], ["H", 0.6734, 0.232, 0.8472]]}, "definitions": "The barrier for holes is the channel's valence edge less the insulator's, and that for electrons is the insulator's conduction edge less the channel's. By our own rule, the glass's valence edge passes over one filled level for every 20 anions, which in oxides usually puts it 0.2 to 0.7 eV under the highest, and with nitrogen can put it further. Its conduction edge passes over up to as many empty levels that are spread over fewer than ten atoms.", "run_times": ["r²SCAN and HSE06 on the channel in our DFT code, 2 runs (3 to 12 atoms): 24 to 45 s each on 16 vCPUs (AMD EPYC, Intel Xeon).", "melt, quench and vibrations of the glass with PET-MAD, 6 runs (120 atoms): 1,248 to 2,331 s each on 4 vCPUs (AMD EPYC, Intel Xeon).", "r²SCAN relaxation of the glass in our DFT code, 6 runs (120 atoms): 449 to 1,392 s each on 16 vCPUs (AMD EPYC, Intel Xeon).", "levels of the glass in our DFT code, once with HSE06 and twice with dielectric-dependent PBE0, 6 runs (120 atoms): 232 to 1,377 s each on 16 vCPUs (AMD EPYC, Intel Xeon).", "melt and quench of the film with PET-MAD, 16 runs (156 atoms): 1,257 to 3,129 s each on 4 vCPUs (AMD EPYC, Intel Xeon).", "relaxation of the sheet on the film with PET-MAD and D3, 16 runs (192 atoms): 306 to 1,503 s each on 4 vCPUs (AMD EPYC, Intel Xeon).", "r²SCAN+rVV10 relaxation of the stack in our DFT code, 16 runs (192 atoms): 70 to 248 s each on 16 vCPUs (AMD EPYC, Intel Xeon)."]}